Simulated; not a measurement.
{"formula": "CaTaSbO6", "space_group": "P-31c", "property": "elastic stiffness", "method": {"name": "r²SCAN, from the stresses under strains of about 1% with the atoms relaxed, at 0 K", "program": "dft", "known_error": "In our tests of r²SCAN on semiconductors and insulators without moments, the bulk modulus was typically 6% from the measured one (167 crystals), and the shear modulus 4%, mostly too high (57)."}, "notes": ["The constants are the independent ones, in Voigt's notation, with x along a and y in the plane of a and b.", "The first three moduli are a polycrystal's, as Hill's means of Reuss's and Voigt's bounds, and they give the sound speeds and the Debye temperature. The hydrostatic bulk modulus is a single crystal's, in the limit of zero pressure. The minimum conductivity is Cahill's estimate of what vibrations alone would carry in the same solid fully disordered, at high temperature, and isn't the crystal's.", "An elastically stable crystal can still have unstable vibrations.", "The values leave out spin–orbit coupling.", "The remaining notes are on the crystal's structure and ground state.", "In a wide-gap oxide of Ti, V, Nb, Ta, Mo or W, the gap in r²SCAN is typically 0 to 15% below the measured edge of absorption, by our tests."], "values": {"bulk_modulus_GPa": 109, "shear_modulus_GPa": 53.5, "young_modulus_GPa": 138, "poisson_ratio": 0.29, "elastically_stable": true, "elastic_constants_GPa": {"C11": 259, "C12": 126, "C13": 57.8, "C33": 110, "C44": 44.2, "C15": 11.5}, "density_g_per_cm3": 6.05, "hydrostatic_bulk_modulus_GPa": 95.3, "bulk_modulus_bounds_GPa": [95.3, 124], "shear_modulus_bounds_GPa": [50.2, 56.7], "universal_anisotropy_index": 0.95, "bulk_over_shear_modulus": 2.05, "young_moduli_along_x_y_z_GPa": [183, 183, 92.4], "linear_compressibilities_along_x_y_z_per_TPa": [1.46, 1.46, 7.58], "longitudinal_sound_speed_km_per_s": 5.47, "transverse_sound_speed_km_per_s": 2.97, "mean_sound_speed_km_per_s": 3.32, "debye_temperature_K": 416, "minimum_lattice_thermal_conductivity_W_per_m_K": 1.1}, "structure": {"cell": {"a": 5.287, "c": 9.955}, "sites": [["Ca", "2b", 0, 0, 0], ["Ta", "2c", "1/3", "2/3", 0.25], ["Sb", "2d", "2/3", "1/3", 0.25], ["O", "12i", -0.001, 0.3705, 0.1413]], "relaxed_in": "r²SCAN", "starting_structure": "a calculated one from the Alexandria database"}, "ground_state": {"method": "r²SCAN", "program": "dft", "energy_above_hull_meV_per_atom": 63, "magnetic_order": "none"}, "run_times": {"this_property": ["r²SCAN relaxation in a fixed cell for the elastic constants, 5 runs (18 atoms, 75 k-points): from 5 s (2 steps) to 18 s (6 steps) on 16 vCPUs, summing to 59 s."]}}